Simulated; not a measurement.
{"material": "amorphous SiO₂/largely crystalline HfO₂ with an oxide layer of 75% Dy and 25% La", "family": "dipole layers between amorphous silica and largely crystalline hafnia", "design": {"dopant": "La", "codopant": "Dy", "share": 75}, "added_cations_1e14_per_cm2": {"Dy": 5.44, "La": 1.81}, "method": "Learned potentials made this structure. NEP89 quenched the two films, and PET-MAD relaxed them, and then, with every mass set to 25 u, melted the middle of the stack at 5000 K, held it at 3200 K for 4.5 ps, cooled it to 1400 K in 9 ps and then to 100 K, and relaxed it. r²SCAN in our DFT code at 500 eV (PAW, Γ point, dipole correction) then relaxed it for up to 12 steps, towards 0.12 eV/Å. Atoms tagged 0 stayed where the potentials put them, and those tagged 2 moved as one body. The undoped stacks' and crystalline oxides' values were calculated beforehand in our DFT code, with the same PAW files. A threshold shift is the vacuum step of a blank, which is the same stack with a layer of HfO₂, less this stack's. The learned potential is poor for open 4f shells, so it melted Y in place of Dy, and only the DFT relaxation tells the two apart. There Dy is trivalent, with its 4f electrons held in the core, so their levels are left out of the gap.", "check_against_measurements": "This method missed its check: for six elements, differences between mean shifts were 0.32 V off, where 0.25 was allowed and predicting no change gives 0.44. That supports a large change's direction, and not its size. The other quantities are unchecked. Measured with Dy alone, in other stacks: about −0.25 V from a 1 nm cap, of which an unknown share reached the interface (Van Elshocht et al., Journal of Vacuum Science and Technology B 27, 209, 2009).", "limits": "There is no silicon channel, gate metal or fixed charge, and the layer was put at the interface by hand. The potentials have no explicit long-range electrostatics. PET-MAD's energies favour large dipoles more than r²SCAN's do, so it probably exaggerates differences between layers. The slab's free faces can set its gap. The melt's height is fixed by an assumed volume for each oxide, which the added thickness mostly repeats.", "note": "This is one small glass. Its step scatters from glass to glass by 0.6 to 1.2 V, depending on the layer, so only the mean of many is a prediction. A state's shares are as our DFT code divides it among the atoms, and another division would give other shares.", "caution": "Some of these results are doubtful; see the notes after them.", "zero_of_the_shifts": "The blank only adds HfO₂ to HfO₂, which should shift nothing, yet its vacuum step lies 0.26 ± 0.05 V from that of the stack with no layer, for an unknown cause. So the zero of these shifts is unsure by about that much, and those from the blank were mostly more negative than the measured ones.", "threshold_shift_of_all_cells_V": {"mean": -0.403, "standard_error": 0.076, "cells": 128, "mean_from_the_stack_with_no_layer": -0.138}, "r2SCAN": {"vacuum_step_hafnia_less_silica_eV": -0.954, "slab_gap_eV": 4.552, "highest_filled_state_shares": {"Si": 0.0, "O": 0.95, "Hf": 0.04, "Dy": 0.0, "La": 0.0}, "lowest_empty_state_shares": {"Si": 0.03, "O": 0.5, "Hf": 0.25, "Dy": 0.14, "La": 0.08}, "threshold_shift_V": -0.555, "largest_force_left_eV_per_angstrom": 0.112, "dopants": {"Dy": {"effective_coordination_number": 5.44, "oxygen_bond_angstrom": 2.28, "share_of_its_oxygens_on_Si": 0.54, "share_of_its_oxygens_on_Hf": 0.5}, "La": {"effective_coordination_number": 4.86, "oxygen_bond_angstrom": 2.414, "share_of_its_oxygens_on_Si": 0.45, "share_of_its_oxygens_on_Hf": 0.45}}, "Si_O_Si_bridges": 41, "oxygens_on_one_Si": 14, "O_O_bonds": 0}, "structure_from_the_learned_potentials": {"cell_angstrom": [10.5, 10.5, 29.0], "elements": "Si O O O O O O Si O Si O O Si O Si Si O O O O O O O Si O Si Si Si O Si O O Si O Si O O O Si Si O O O O O O Si Si O O O O O O Si Si O O O O O Si Si O O O O Si O Si O Si O Hf Hf O Hf Hf Hf O O Hf Hf O O Hf Hf O Hf O O O O O O O Hf O Hf Hf O O O Hf O O O O O O Hf O O Hf O O O Hf O O O Hf O O O Hf O Hf O O O O O O O Hf Hf O Hf Hf O O O O O O O Dy O Dy O O O Dy La La Dy O O O O O Dy Dy", "tags": "00010101010100010110011010101001110000010110100111100011001011001011111012222121222122121121212221111221221122111111122222211221112121211221211111111111111111111111", "positions_angstrom": [[4.192, 7.309, 6.132], [10.113, 2.678, 6.808], [5.676, 0.878, 5.01], [0.363, 0.947, 13.062], [7.445, 2.252, 6.516], [2.2, 9.66, 12.36], [2.158, 2.069, 6.287], [5.77, 9.922, 10.989], [2.629, 6.923, 5.905], [10.494, 1.267, 11.539], [1.363, 6.406, 8.233], [1.868, 5.433, 10.74], [7.486, 5.762, 8.467], [6.693, 7.176, 8.354], [5.198, 10.013, 5.829], [8.452, 0.283, 9.656], [8.448, 8.192, 6.266], [7.608, 5.176, 9.949], [1.062, 7.244, 12.498], [10.499, 6.681, 5.865], [5.989, 3.708, 5.143], [3.572, 2.922, 10.31], [2.332, 7.93, 10.281], [3.377, 1.341, 7.083], [4.108, 6.208, 9.542], [1.363, 6.176, 6.605], [10.188, 7.184, 16.438], [5.959, 2.256, 5.893], [4.726, 0.71, 11.069], [1.162, 3.162, 6.969], [6.44, 9.789, 6.851], [0.818, 6.938, 20.155], [2.437, 6.45, 9.571], [9.737, 0.151, 10.637], [8.837, 1.728, 7.113], [5.156, 6.067, 5.773], [8.263, 9.516, 8.669], [6.666, 4.734, 7.513], [5.213, 7.354, 8.97], [1.199, 5.589, 12.227], [4.788, 8.552, 5.226], [4.588, 0.28, 14.367], [5.813, 5.755, 11.788], [4.737, 2.256, 6.993], [7.117, 0.21, 10.557], [1.644, 3.34, 8.524], [6.424, 5.077, 5.919], [5.931, 9.864, 14.129], [0.387, 3.306, 16.532], [4.476, 2.597, 12.825], [10.204, 5.007, 12.187], [8.926, 6.031, 7.783], [8.643, 1.626, 8.721], [3.774, 10.405, 6.499], [4.782, 2.381, 11.251], [9.271, 3.756, 12.595], [4.245, 7.67, 7.73], [7.83, 5.786, 5.418], [5.348, 8.656, 10.02], [1.404, 4.589, 6.282], [1.98, 5.081, 13.551], [2.347, 8.177, 11.885], [8.938, 6.659, 6.273], [8.978, 0.225, 6.501], [1.396, 1.693, 10.779], [2.813, 1.052, 8.58], [3.498, 7.517, 12.855], [2.314, 2.259, 9.559], [9.513, 2.563, 11.54], [6.75, 4.613, 11.224], [7.735, 4.222, 12.468], [8.029, 9.513, 7.059], [6.022, 4.464, 18.298], [9.532, 1.513, 23.563], [4.284, 9.347, 22.462], [0.786, 7.908, 23.986], [6.033, 1.512, 23.564], [0.708, 3.079, 18.588], [9.532, 6.763, 23.562], [4.341, 6.893, 20.142], [2.534, 8.23, 22.169], [7.782, 9.35, 22.465], [2.534, 6.76, 23.559], [5.682, 6.993, 17.931], [0.78, 5.467, 23.929], [0.783, 4.096, 22.46], [9.556, 5.762, 19.827], [7.778, 5.469, 23.935], [2.5, 0.585, 19.884], [0.81, 9.634, 20.336], [7.784, 2.662, 23.989], [4.255, 1.617, 20.099], [6.034, 2.982, 22.174], [9.299, 4.48, 18.258], [7.784, 7.911, 23.99], [4.282, 7.908, 23.988], [7.782, 4.099, 22.463], [1.998, 2.008, 14.904], [6.074, 5.759, 19.875], [6.036, 0.46, 19.836], [5.887, 9.602, 18.301], [2.533, 2.98, 22.168], [4.281, 2.659, 23.988], [5.262, 5.468, 16.586], [7.778, 0.22, 23.938], [9.521, 0.26, 21.978], [3.791, 6.174, 15.421], [4.297, 9.601, 20.366], [0.786, 2.658, 23.987], [2.529, 0.256, 21.977], [2.53, 5.778, 19.818], [0.738, 8.405, 16.214], [5.941, 1.9, 18.272], [4.255, 8.392, 18.75], [2.611, 9.696, 18.395], [4.37, 3.589, 16.441], [9.663, 9.57, 18.303], [0.784, 9.346, 22.461], [9.532, 8.234, 22.174], [6.028, 0.259, 21.978], [0.78, 0.217, 23.93], [4.283, 4.097, 22.461], [2.53, 5.505, 21.976], [7.751, 1.61, 20.056], [4.258, 4.345, 20.244], [6.033, 6.76, 23.562], [6.027, 5.508, 21.976], [4.221, 3.045, 18.614], [0.736, 1.628, 20.081], [0.423, 5.944, 15.643], [4.284, 0.217, 23.933], [10.122, 6.954, 18.068], [6.034, 8.233, 22.174], [2.608, 7.197, 18.292], [9.521, 5.509, 21.977], [7.74, 2.991, 18.556], [9.479, 0.431, 19.836], [9.533, 2.984, 22.174], [2.533, 1.51, 23.561], [0.946, 8.451, 18.694], [4.283, 5.466, 23.932], [8.612, 7.137, 16.127], [7.738, 4.356, 20.309], [0.725, 4.38, 20.222], [6.525, 5.244, 15.157], [5.92, 8.451, 14.891], [7.132, 0.41, 14.482], [5.414, 6.807, 13.582], [2.487, 4.484, 18.223], [8.898, 4.685, 15.904], [9.509, 1.851, 18.285], [7.747, 2.956, 16.448], [7.804, 6.849, 19.667], [2.836, 1.017, 13.198], [5.98, 2.349, 14.946], [10.285, 1.434, 15.315], [7.725, 8.385, 18.117], [6.094, 3.184, 10.777], [2.474, 1.984, 18.287], [7.763, 9.616, 20.246], [5.937, 9.319, 12.505], [9.461, 3.362, 14.153], [2.232, 4.016, 15.623], [2.063, 7.224, 14.659]]}, "structure_after_r2SCAN": {"cell_angstrom": [10.5, 10.5, 29.0], "elements": "Si O O O O O O Si O Si O O Si O Si Si O O O O O O O Si O Si Si Si O Si O O Si O Si O O O Si Si O O O O O O Si Si O O O O O O Si Si O O O O O Si Si O O O O Si O Si O Si O Hf Hf O Hf Hf Hf O O Hf Hf O O Hf Hf O Hf O O O O O O O Hf O Hf Hf O O O Hf O O O O O O Hf O O Hf O O O Hf O O O Hf O O O Hf O Hf O O O O O O O Hf Hf O Hf Hf O O O O O O O Dy O Dy O O O Dy La La Dy O O O O O Dy Dy", "tags": "00010101010100010110011010101001110000010110100111100011001011001011111012222121222122121121212221111221221122111111122222211221112121211221211111111111111111111111", "positions_angstrom": [[4.192, 7.309, 6.132], [10.113, 2.678, 6.808], [5.676, 0.878, 5.01], [0.245, 0.933, 13.002], [7.445, 2.252, 6.516], [2.048, 9.774, 12.118], [2.158, 2.069, 6.287], [5.783, 9.92, 10.969], [2.629, 6.923, 5.905], [10.475, 1.265, 11.472], [1.363, 6.406, 8.233], [1.908, 5.467, 10.624], [7.486, 5.762, 8.467], [6.693, 7.176, 8.354], [5.198, 10.013, 5.829], [8.464, 0.279, 9.648], [8.448, 8.192, 6.266], [7.639, 5.139, 9.918], [0.938, 7.351, 12.216], [10.499, 6.681, 5.865], [5.989, 3.708, 5.143], [3.59, 2.93, 10.264], [2.342, 8.003, 10.065], [3.377, 1.341, 7.083], [4.134, 6.195, 9.509], [1.363, 6.176, 6.605], [9.93, 7.436, 15.956], [5.959, 2.256, 5.893], [4.754, 0.706, 11.008], [1.162, 3.162, 6.969], [6.44, 9.789, 6.851], [0.567, 7.211, 19.634], [2.48, 6.479, 9.485], [9.791, 0.119, 10.558], [8.837, 1.728, 7.113], [5.156, 6.067, 5.773], [8.263, 9.516, 8.669], [6.666, 4.734, 7.513], [5.213, 7.354, 8.97], [1.095, 5.695, 12.002], [4.788, 8.552, 5.226], [4.422, 0.204, 14.274], [5.767, 5.754, 11.639], [4.737, 2.256, 6.993], [7.166, 0.179, 10.602], [1.644, 3.34, 8.524], [6.424, 5.077, 5.919], [5.82, 9.86, 14.113], [0.176, 3.539, 16.203], [4.426, 2.58, 12.768], [10.128, 5.071, 11.84], [8.926, 6.031, 7.783], [8.643, 1.626, 8.721], [3.774, 10.405, 6.499], [4.781, 2.369, 11.21], [9.274, 3.802, 12.358], [4.245, 7.67, 7.73], [7.83, 5.786, 5.418], [5.36, 8.66, 10.004], [1.404, 4.589, 6.282], [1.837, 5.23, 13.346], [2.232, 8.301, 11.646], [8.938, 6.659, 6.273], [8.978, 0.225, 6.501], [1.413, 1.733, 10.795], [2.813, 1.052, 8.58], [3.38, 7.658, 12.61], [2.32, 2.267, 9.55], [9.486, 2.554, 11.364], [6.726, 4.604, 11.158], [7.727, 4.246, 12.39], [8.029, 9.513, 7.059], [5.819, 4.68, 17.89], [9.272, 1.772, 23.064], [4.024, 9.605, 21.962], [0.525, 8.166, 23.487], [5.773, 1.77, 23.064], [0.476, 3.334, 18.212], [9.272, 7.021, 23.062], [4.07, 7.167, 19.654], [2.274, 8.489, 21.67], [7.522, 9.608, 21.966], [2.274, 7.018, 23.06], [5.468, 7.209, 17.527], [0.52, 5.726, 23.429], [0.523, 4.355, 21.961], [9.289, 6.049, 19.338], [7.518, 5.728, 23.436], [2.258, 0.82, 19.393], [0.546, 9.882, 19.818], [7.524, 2.92, 23.49], [4.039, 1.855, 19.622], [5.773, 3.241, 21.674], [9.034, 4.749, 17.788], [7.524, 8.169, 23.49], [4.022, 8.166, 23.488], [7.522, 4.358, 21.964], [1.901, 2.113, 14.747], [5.841, 6.046, 19.408], [5.796, 0.684, 19.326], [5.63, 9.846, 17.78], [2.273, 3.238, 21.669], [4.021, 2.917, 23.488], [5.108, 5.689, 16.186], [7.518, 0.479, 23.438], [9.261, 0.519, 21.479], [3.667, 6.396, 15.051], [4.034, 9.848, 19.85], [0.526, 2.917, 23.488], [2.269, 0.514, 21.478], [2.278, 6.059, 19.334], [0.507, 8.65, 15.789], [5.697, 2.129, 17.716], [4.003, 8.64, 18.236], [2.354, 9.955, 17.878], [4.147, 3.838, 16.089], [9.408, 9.866, 17.753], [0.524, 9.605, 21.962], [9.272, 8.493, 21.674], [5.768, 0.518, 21.478], [0.52, 0.476, 23.431], [4.023, 4.356, 21.961], [2.27, 5.764, 21.477], [7.48, 1.864, 19.578], [4.006, 4.62, 19.774], [5.773, 7.018, 23.063], [5.767, 5.767, 21.476], [3.972, 3.304, 18.194], [0.499, 1.867, 19.654], [0.201, 6.174, 15.255], [4.024, 0.475, 23.434], [9.794, 7.245, 17.585], [5.774, 8.491, 21.675], [2.355, 7.445, 17.761], [9.261, 5.768, 21.477], [7.515, 3.255, 18.122], [9.224, 0.657, 19.345], [9.273, 3.242, 21.674], [2.273, 1.769, 23.061], [0.684, 8.712, 18.167], [4.023, 5.724, 23.433], [8.382, 7.403, 15.578], [7.505, 4.635, 19.838], [0.464, 4.67, 19.771], [6.41, 5.45, 14.824], [5.817, 8.465, 14.896], [6.996, 0.412, 14.477], [5.308, 6.989, 13.305], [2.237, 4.726, 17.787], [8.723, 4.877, 15.438], [9.288, 2.101, 17.863], [7.625, 3.122, 16.035], [7.556, 7.134, 19.17], [2.729, 1.058, 13.104], [5.723, 2.297, 14.993], [10.12, 1.541, 15.192], [7.457, 8.606, 17.518], [6.1, 3.157, 10.736], [2.232, 2.237, 17.856], [7.508, 9.87, 19.734], [5.892, 9.286, 12.488], [9.582, 3.483, 13.897], [2.029, 4.173, 15.314], [1.914, 7.395, 14.384]]}, "notes_on_the_results": {"known_limit": "Where our DFT code holds a lanthanide's 4f shell in the core, it uses pslibrary's PAW files with an added f projector. That projector was set by agreement with VASP, so a repeat in VASP isn't wholly independent. "}, "run_times": ["melt and quench of 2 cells with the learned potential PET-MAD, 64 runs (164 atoms): 2,496 to 7,906 s each on 4 vCPUs (AMD EPYC, Intel Xeon).", "r²SCAN relaxation in our DFT code, 128 runs (164 atoms): 144 to 1,318 s each on 16 vCPUs (AMD EPYC, Intel Xeon).", "HSE06 single point in our DFT code, 4 runs (164 atoms): 440 to 667 s each on 16 vCPUs (AMD EPYC)."]}